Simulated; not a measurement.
{"material": "amorphous SiO₂/largely crystalline HfO₂ with an oxide layer of 75% Gd and 25% In", "family": "dipole layers between amorphous silica and largely crystalline hafnia", "design": {"dopant": "Gd", "codopant": "In", "share": 25}, "added_cations_1e14_per_cm2": {"Gd": 5.44, "In": 1.81}, "method": "Learned potentials made this structure. NEP89 quenched the two films, and PET-MAD relaxed them, and then, with every mass set to 25 u, melted the middle of the stack at 5000 K, held it at 3200 K for 4.5 ps, cooled it to 1400 K in 9 ps and then to 100 K, and relaxed it. r²SCAN in VASP at 420 eV (PAW, Γ point, dipole correction) then relaxed it for up to 12 steps, towards 0.12 eV/Å. Atoms tagged 0 stayed where the potentials put them, and those tagged 2 moved as one body. A threshold shift is the vacuum step of a blank, which is the same stack with a layer of HfO₂, less this stack's. The learned potential is poor for open 4f shells, so it melted Y in place of Gd, and only the DFT relaxation tells the two apart. There Gd is trivalent, with its 4f electrons held in the core, so their levels are left out of the gap. Our DFT code has no PAW file of Eu, Gd or Yb with 4f in the core, so VASP calculated these cells. The undoped ones are our DFT code's.", "check_against_measurements": "This method missed its check: for six elements, differences between mean shifts were 0.32 V off, where 0.25 was allowed and predicting no change gives 0.44. That supports a large change's direction, and not its size. The other quantities are unchecked. Measured with Gd alone, in other stacks: about −0.35 V from a cap of unknown dose, though +0.11 V without the gate's silicon overlayer (Caraveo-Frescas et al., Applied Physics Letters, 2012). No measured shift was compared for In.", "limits": "There is no silicon channel, gate metal or fixed charge, and the layer was put at the interface by hand. The potentials have no explicit long-range electrostatics. PET-MAD's energies favour large dipoles more than r²SCAN's do, so it probably exaggerates differences between layers. The slab's free faces can set its gap. The melt's height is fixed by an assumed volume for each oxide, which the added thickness mostly repeats.", "note": "This is one small glass. Its step scatters from glass to glass by 0.6 to 1.2 V, depending on the layer, so only the mean of many is a prediction. A state's shares are of its weight inside VASP's PAW spheres, and another division would give other shares.", "zero_of_the_shifts": "The blank only adds HfO₂ to HfO₂, which should shift nothing, yet its vacuum step lies 0.26 ± 0.05 V from that of the stack with no layer, for an unknown cause. So the zero of these shifts is unsure by about that much, and those from the blank were mostly more negative than the measured ones.", "threshold_shift_of_all_cells_V": {"mean": -0.324, "standard_error": 0.075, "cells": 127, "mean_from_the_stack_with_no_layer": -0.064}, "r2SCAN": {"vacuum_step_hafnia_less_silica_eV": -0.677, "slab_gap_eV": 3.831, "highest_filled_state_shares": {"O": 0.9, "Si": 0.0, "Hf": 0.09, "Gd": 0.01, "In": 0.0}, "lowest_empty_state_shares": {"O": 0.41, "Si": 0.05, "Hf": 0.12, "Gd": 0.15, "In": 0.27}, "threshold_shift_V": -1.114, "largest_force_left_eV_per_angstrom": 0.223, "dopants": {"Gd": {"effective_coordination_number": 5.25, "oxygen_bond_angstrom": 2.297, "share_of_its_oxygens_on_Si": 0.45, "share_of_its_oxygens_on_Hf": 0.55}, "In": {"effective_coordination_number": 4.42, "oxygen_bond_angstrom": 2.078, "share_of_its_oxygens_on_Si": 0.33, "share_of_its_oxygens_on_Hf": 0.67}}, "Si_O_Si_bridges": 41, "oxygens_on_one_Si": 14, "O_O_bonds": 0}, "structure_from_the_learned_potentials": {"cell_angstrom": [10.5, 10.5, 29.0], "elements": "O O Si O Si O Si O O O O Si O Si O O Si O O O O O O Si O O O O Si O O O Si Si Si O O Si O O Si O Si O O Si Si O O Si O Si Si O Si Si O O O O O O O O O O O Si O O Si Si Hf O O Hf O Hf Hf O O O O O O Hf O Hf O O O O O Hf Hf O Hf Hf O O Hf Hf O O Hf Hf Hf O O Hf O Hf O O O O O O Hf Hf O O O Hf O Hf O O O O O O O O O O O O Hf O O O Hf Hf Gd O Gd O O In Gd O Gd O O O O Gd O O O In Gd O", "tags": "11100011000100101010111111001111011110100100110001010000101110011011010122222211221222221121222212211121121121211122221212121121112111112112112111111111111111111111", "positions_angstrom": [[6.381, 1.556, 12.196], [3.28, 5.781, 9.852], [2.505, 7.082, 10.523], [10.055, 2.446, 8.848], [4.059, 4.326, 5.898], [10.076, 6.903, 7.69], [6.157, 5.678, 11.592], [8.333, 3.136, 13.066], [9.13, 8.247, 5.811], [6.52, 6.773, 7.653], [8.006, 0.011, 5.743], [4.601, 9.37, 10.478], [5.602, 4.932, 5.832], [1.937, 6.441, 5.59], [1.169, 7.318, 9.632], [5.473, 0.71, 6.481], [6.236, 5.115, 16.57], [7.048, 4.171, 7.885], [7.671, 6.351, 11.906], [9.766, 10.467, 7.596], [9.227, 0.2, 10.054], [6.971, 5.713, 17.927], [5.637, 8.349, 9.772], [3.388, 1.539, 9.334], [6.227, 5.346, 10.014], [9.618, 8.01, 11.385], [3.003, 5.303, 5.052], [2.064, 6.485, 7.215], [9.174, 9.706, 11.352], [7.542, 3.133, 10.417], [3.956, 3.082, 9.543], [5.029, 6.654, 12.024], [3.913, 1.186, 6.325], [8.673, 6.83, 10.664], [7.488, 4.449, 9.453], [5.059, 9.705, 12.009], [2.03, 7.003, 12.078], [9.46, 9.825, 6.106], [8.823, 5.387, 9.853], [7.665, 1.368, 7.938], [1.809, 9.397, 5.848], [8.134, 7.812, 9.524], [6.841, 5.403, 6.83], [6.835, 9.361, 7.857], [10.106, 10.197, 12.59], [0.783, 2.7, 9.947], [6.793, 7.977, 8.712], [0.389, 10.054, 5.322], [3.007, 0.001, 5.615], [6.398, 10.453, 12.553], [3.948, 2.685, 5.606], [3.099, 4.392, 8.963], [1.074, 7.456, 8.051], [0.328, 6.162, 5.285], [9.141, 1.09, 8.612], [9.542, 6.713, 6.163], [6.567, 10.301, 14.137], [3.537, 4.511, 7.379], [0.965, 2.758, 14.864], [7.044, 3.678, 16.459], [0.257, 2.817, 11.445], [3.166, 1.264, 7.77], [1.465, 8.93, 7.41], [0.919, 7.488, 15.814], [3.244, 8.523, 10.419], [2.218, 7.992, 5.086], [1.905, 1.478, 9.984], [7.127, 2.97, 11.999], [8.254, 5.712, 6.05], [1.545, 3.973, 9.231], [6.946, 0.243, 6.987], [1.208, 8.68, 16.919], [9.822, 8.801, 23.51], [2.819, 2.304, 21.942], [8.068, 4.708, 23.937], [8.071, 0.894, 22.422], [9.817, 2.306, 21.939], [4.57, 0.894, 22.425], [3.643, 6.885, 16.475], [6.123, 9.287, 19.374], [2.819, 7.552, 21.925], [1.07, 9.946, 23.942], [8.11, 0.946, 20.32], [8.074, 9.95, 23.943], [9.821, 5.024, 22.123], [6.321, 8.802, 23.514], [6.319, 10.278, 22.133], [1.072, 6.139, 22.405], [4.539, 7.87, 14.87], [10.275, 3.149, 18.016], [4.567, 9.949, 23.948], [9.166, 1.512, 15.434], [9.826, 7.552, 21.923], [2.821, 3.557, 23.523], [6.32, 3.56, 23.518], [8.068, 2.264, 23.894], [2.739, 1.909, 19.785], [9.819, 3.558, 23.521], [9.822, 10.278, 22.127], [8.022, 3.37, 19.406], [6.085, 2.46, 19.763], [0.971, 4.757, 15.144], [4.572, 2.262, 23.899], [4.599, 1.128, 20.331], [6.366, 7.318, 19.397], [1.071, 0.893, 22.421], [9.8, 2.091, 19.782], [8.431, 8.362, 18.713], [1.07, 7.503, 23.881], [9.78, 7.348, 19.723], [1.071, 4.702, 23.939], [1.277, 4.947, 18.661], [2.292, 1.592, 17.826], [3.246, 9.495, 19.434], [6.32, 5.025, 22.117], [8.073, 7.51, 23.876], [6.316, 2.304, 21.938], [2.822, 5.022, 22.125], [2.829, 7.681, 19.81], [8.071, 6.142, 22.403], [1.13, 6.43, 20.3], [4.572, 4.706, 23.939], [8.035, 6.428, 20.319], [2.82, 8.8, 23.513], [0.978, 1.002, 20.319], [7.775, 10.237, 18.618], [1.066, 2.259, 23.896], [4.607, 6.698, 20.198], [8.567, 7.611, 14.342], [7.035, 9.894, 16.74], [6.322, 7.555, 21.924], [9.557, 4.765, 15.918], [1.484, 3.528, 19.942], [0.745, 8.33, 18.468], [0.659, 10.07, 16.264], [9.921, 5.756, 18.478], [4.574, 7.509, 23.876], [5.268, 7.671, 17.469], [8.635, 4.375, 17.737], [2.82, 10.277, 22.129], [9.56, 0.759, 18.212], [4.711, 1.449, 16.166], [4.571, 6.141, 22.404], [0.23, 1.476, 16.64], [8.392, 5.367, 14.099], [6.176, 4.262, 12.416], [6.692, 8.296, 15.291], [4.649, 4.95, 16.646], [4.388, 3.254, 19.024], [3.706, 3.02, 16.962], [10.151, 1.884, 13.283], [4.386, 0.358, 9.841], [4.561, 10.029, 17.843], [6.44, 1.321, 18.213], [2.771, 5.721, 14.844], [0.006, 5.706, 13.633], [2.726, 6.356, 18.253], [0.029, 7.903, 13.748], [6.638, 5.997, 15.287], [2.857, 8.764, 16.894], [1.961, 4.274, 16.906], [3.596, 6.878, 13.377], [6.861, 1.381, 15.809], [7.608, 9.712, 11.77]]}, "structure_after_r2SCAN": {"cell_angstrom": [10.5, 10.5, 29.0], "elements": "O O Si O Si O Si O O O O Si O Si O O Si O O O O O O Si O O O O Si O O O Si Si Si O O Si O O Si O Si O O Si Si O O Si O Si Si O Si Si O O O O O O O O O O O Si O O Si Si Hf O O Hf O Hf Hf O O O O O O Hf O Hf O O O O O Hf Hf O Hf Hf O O Hf Hf O O Hf Hf Hf O O Hf O Hf O O O O O O Hf Hf O O O Hf O Hf O O O O O O O O O O O O Hf O O O Hf Hf Gd O Gd O O In Gd O Gd O O O O Gd O O O In Gd O", "tags": "11100011000100101010111111001111011110100100110001010000101110011011010122222211221222221121222212211121121121211122221212121121112111112112112111111111111111111111", "positions_angstrom": [[6.357, 1.498, 12.105], [3.298, 5.771, 9.837], [2.501, 7.049, 10.523], [10.055, 2.446, 8.848], [4.059, 4.326, 5.898], [10.076, 6.903, 7.69], [6.184, 5.631, 11.582], [8.324, 3.002, 13.048], [9.13, 8.247, 5.811], [6.52, 6.773, 7.653], [8.006, 0.011, 5.743], [4.581, 9.344, 10.468], [5.602, 4.932, 5.832], [1.937, 6.441, 5.59], [1.172, 7.296, 9.625], [5.473, 0.71, 6.481], [6.243, 5.056, 16.552], [7.048, 4.171, 7.885], [7.703, 6.291, 11.876], [9.766, 10.467, 7.596], [9.224, 0.186, 10.043], [6.987, 5.641, 17.906], [5.61, 8.332, 9.742], [3.371, 1.53, 9.34], [6.239, 5.318, 10.001], [9.638, 7.966, 11.348], [3.003, 5.303, 5.052], [2.064, 6.485, 7.215], [9.197, 9.657, 11.324], [7.563, 3.103, 10.389], [3.953, 3.068, 9.543], [5.075, 6.617, 12.039], [3.913, 1.186, 6.325], [8.694, 6.791, 10.637], [7.504, 4.427, 9.442], [5.071, 9.66, 11.985], [2.038, 6.926, 12.072], [9.46, 9.825, 6.106], [8.845, 5.362, 9.807], [7.665, 1.368, 7.938], [1.809, 9.397, 5.848], [8.124, 7.79, 9.525], [6.841, 5.403, 6.83], [6.835, 9.361, 7.857], [10.155, 10.126, 12.548], [0.776, 2.716, 9.948], [6.793, 7.977, 8.712], [0.389, 10.054, 5.322], [3.007, 0.001, 5.615], [6.409, 10.411, 12.517], [3.948, 2.685, 5.606], [3.106, 4.381, 8.961], [1.074, 7.456, 8.051], [0.328, 6.162, 5.285], [9.141, 1.09, 8.612], [9.542, 6.713, 6.163], [6.551, 10.265, 14.1], [3.537, 4.511, 7.379], [1.008, 2.71, 14.857], [7.079, 3.637, 16.408], [0.25, 2.852, 11.44], [3.166, 1.264, 7.77], [1.465, 8.93, 7.41], [0.877, 7.392, 15.833], [3.227, 8.497, 10.439], [2.218, 7.992, 5.086], [1.884, 1.482, 9.977], [7.134, 2.9, 11.962], [8.254, 5.712, 6.05], [1.55, 3.978, 9.226], [6.946, 0.243, 6.987], [1.19, 8.603, 16.91], [9.793, 8.74, 23.46], [2.789, 2.243, 21.892], [8.038, 4.647, 23.887], [8.042, 0.833, 22.372], [9.787, 2.245, 21.889], [4.54, 0.833, 22.375], [3.673, 6.825, 16.465], [6.106, 9.216, 19.328], [2.79, 7.49, 21.875], [1.041, 9.885, 23.892], [8.054, 0.857, 20.278], [8.044, 9.889, 23.893], [9.791, 4.963, 22.072], [6.292, 8.742, 23.464], [6.29, 10.217, 22.083], [1.043, 6.078, 22.355], [4.516, 7.825, 14.844], [10.275, 3.071, 18.051], [4.538, 9.888, 23.898], [9.22, 1.47, 15.439], [9.796, 7.491, 21.872], [2.792, 3.496, 23.473], [6.29, 3.499, 23.468], [8.039, 2.203, 23.844], [2.728, 1.88, 19.754], [9.789, 3.497, 23.471], [9.792, 10.217, 22.076], [8.006, 3.285, 19.37], [6.081, 2.365, 19.724], [0.993, 4.684, 15.129], [4.542, 2.201, 23.848], [4.573, 1.062, 20.275], [6.357, 7.255, 19.359], [1.041, 0.832, 22.371], [9.712, 1.982, 19.753], [8.396, 8.273, 18.668], [1.041, 7.442, 23.831], [9.746, 7.273, 19.689], [1.041, 4.641, 23.888], [1.271, 4.92, 18.624], [2.278, 1.514, 17.8], [3.213, 9.397, 19.407], [6.291, 4.964, 22.067], [8.044, 7.448, 23.826], [6.286, 2.244, 21.888], [2.793, 4.961, 22.074], [2.819, 7.596, 19.79], [8.042, 6.082, 22.353], [1.1, 6.372, 20.258], [4.542, 4.645, 23.889], [8.009, 6.366, 20.284], [2.791, 8.739, 23.463], [0.952, 1.017, 20.278], [7.747, 10.143, 18.573], [1.037, 2.198, 23.845], [4.594, 6.631, 20.15], [8.57, 7.53, 14.285], [7.035, 9.84, 16.707], [6.293, 7.494, 21.874], [9.599, 4.697, 15.925], [1.655, 3.562, 19.884], [0.706, 8.255, 18.447], [0.644, 9.995, 16.248], [9.886, 5.682, 18.473], [4.545, 7.448, 23.826], [5.282, 7.6, 17.425], [8.649, 4.3, 17.718], [2.791, 10.216, 22.079], [9.536, 0.674, 18.186], [4.686, 1.398, 16.1], [4.542, 6.08, 22.354], [0.249, 1.398, 16.669], [8.411, 5.27, 14.089], [6.204, 4.204, 12.388], [6.697, 8.238, 15.267], [4.655, 4.887, 16.64], [4.428, 3.176, 18.958], [3.684, 2.956, 16.916], [10.205, 1.796, 13.289], [4.346, 0.334, 9.846], [4.52, 10.013, 17.81], [6.447, 1.25, 18.166], [2.79, 5.644, 14.853], [0.039, 5.634, 13.624], [2.708, 6.306, 18.206], [0.064, 7.871, 13.755], [6.623, 5.93, 15.257], [2.838, 8.675, 16.862], [1.942, 4.208, 16.889], [3.608, 6.778, 13.369], [6.863, 1.345, 15.774], [7.639, 9.668, 11.765]]}, "run_times": ["melt and quench of 2 cells with the learned potential PET-MAD, 64 runs (164 atoms): 2,525 to 8,018 s each on 4 vCPUs (AMD EPYC, Intel Xeon).", "r²SCAN relaxation in VASP, 128 runs (164 atoms): 1,011 to 12,956 s each on 16 vCPUs (AMD EPYC, Intel Xeon).", "HSE06 single point in VASP, 4 runs (164 atoms): 1,352 to 2,880 s each on 16 vCPUs (AMD EPYC)."]}